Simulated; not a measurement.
{"property": "core-level binding energies and their shifts (XPS)", "surface": "dried amorphous SiO₂, with strained, exposed Si and 1.4 free OH per nm²", "species": "SiH3(NiPr2) ((diisopropylamino)silane), after a reaction on the surface. It is split into C6H16NSi (bonded to the surface's O) and H (bonded to the surface's Si). Within the adsorbate 1 Si–H bond opened. Within the slab 1 Si–O bond opened.", "structure_from": "r²SCAN+rVV10 in our DFT code relaxed it, after a search with a learned potential. That search was for the whole adsorbate and met this product on the way, so other products may lie lower, and the barrier to it wasn't calculated.", "series": ["Core levels of the products of the adsorption of the monoaminosilanes on dried amorphous SiO₂, with strained, exposed Si and 1.4 free OH per nm², changing the amino group", "Core levels of the products of the adsorption of SiH3(NiPr2) on amorphous SiO₂, changing how the surface is ended"], "slab": "The slab was cut from a glass that the learned potential PET-MAD-S 1.6 quenched from the melt, and that r²SCAN+rVV10 relaxed to zero stress. Its lower part is held, and the cut bonds there are capped with H or OH. That potential chose which silanols to condense, and annealed the top, and r²SCAN+rVV10 then chose among several forms. Here its cell has 58 O, 30 Si, 25 H, 6 C and N in all, on 1.45 nm², which makes 0.69 of the added species per nm². This is one patch of 1.5 nm² of one glass, whose sites differ from each other and from other patches'. It has strained small rings, and hollows about 5 Å deep. Its two silanols are a vicinal pair, with no hydrogen bond. One top Si is strongly flattened, and may be unusually reactive. The clean face is metastable, as a rearranged form of a slab of 95 atoms lies about 2.4 eV lower in r²SCAN+rVV10.", "definition": "A binding energy is the energy that takes one electron out of that atom's core shell, with the other electrons relaxed and the nuclei held, as in the main line of an X-ray photoelectron spectrum (XPS). It counts from the clean face's vacuum level, with the substrate's own lines held where they are on the clean face, as spectra are aligned in practice. A measured spectrum counts from the sample's Fermi level, and so lies several eV lower, so it's the distances between the lines here, the substrate's included, that compare with one. A shift is this line less the other, so that a positive one is a higher binding energy. Its initial-state part is the change in the depth of the shell's Kohn–Sham level without a hole, and its final-state part is the rest, which is negative where the hole is better screened. Satellites, multiplets and vibrations are left out.", "method": "Plane-wave PAW DFT in VASP 6.6.1, in r²SCAN, HSE06 and PBEsol, all on that one structure, with a cutoff of 450 eV, real-space projectors, Gaussian smearing of 0.05 eV, the Γ point, and the Coulomb kernel cut off across the vacuum. The PAW files are O, Si_GW, H, C and N_GW. Each energy is the difference of two self-consistent total energies, with and without the hole (ΔSCF). The hole is spherical and has no spin, and the rest of the core is frozen. The runs have no spin. The electron leaves the slab. Our own classical correction turns the thin slab, with a hole in every cell, into a thick solid with one hole. It treats the hole as a charge in a layered dielectric (after Komsa and Pasquarello, Phys. Rev. Lett. 110, 095505, 2013), whose permittivity is the slab's own answer to a field in r²SCAN. With a hole the bands' fillings are held, with few or no empty bands, so VASP's warnings of too few bands and of their order are expected. The energy is minimised until a step gains under 3 meV, or for at most 16 steps (twice, if those still gain over 30), in PBEsol from the ground state's orbitals, and then in each other functional from the last one's. That aims at the state which grows out of the ground state, though where the hole pulls an empty level down, electrons can drift into it. Charges are Bader's, from critic2, and count the hole's own. They're only a rough guide to a shift, since a hole makes its atom's basin swell, and the border between two atoms of one element moves easily. So a species' gain of Bader electrons overstates what the hole draws from the slab, most of all where its atom is bonded to the surface. A bond here is a distance within about 0.4 Å of the sum of two covalent radii. For H that is 0.3 Å, so a line's fragment may be named without an H that bridges to the surface.", "scale": "The calculation gives only differences, so each functional is made to match one measured line of each element, which no shift depends on: Si 2p3/2 at 107.1 eV in SiH4 gas (our estimate from the 107.3 eV that Ozaki et al., 2016 give for Si 2p, which we take for the doublet's centre); N 1s at 405.52 eV in NH3 gas (as given by Jana and Herbert, 2023); C 1s at 290.84 eV in CH4 gas (as given by Wang and Chong, 2025); O 1s at 539.9 eV in H2O gas (as given by Ozaki et al., 2016).", "known_errors": "Our lab check was on OH, water and small molecules on oxides, half of them on TiO₂. r²SCAN missed 14 measured shifts between two lines of one element in one sample by 0.30 eV on average, or 11% of their mean size (HSE06 by 0.31 eV and PBEsol by 0.29 eV), and by 1.1 at most, and had the right sign in 14 of the 14 of 0.2 eV or more. It missed 4 distances between lines of unlike elements by 0.34 eV on average, or 0.16% (HSE06 by 0.26 eV and PBEsol by 0.53 eV), and by 0.5 at most. That met our own marks. It had no case like this one, with such a species on this sort of substrate, so these values' errors may be larger. On the molecules by which we chose the PAW files, r²SCAN's shifts differed on average from those of all-electron PySCF, whose whole core relaxes, by 0.18 eV for Si (7%; 6 molecules; 0.11 eV in the final-state part alone), 0.04 eV for N (1%; 8 molecules; 0.02 eV in the final-state part alone), 0.05 eV for C (1%; 10 molecules; 0.03 eV in the final-state part alone) and 0.03 eV for O (2%; 8 molecules; 0.05 eV in the final-state part alone). In tests on a few insulators and semiconductors, a line moved by 0.03 eV on average and 0.16 at most with the holes twice as far apart, at the same coverage (21 holes, in PBEsol); by 0.03 eV on average and 0.10 at most with a thicker slab (9 holes, in PBEsol); by 0.01 eV on average and 0.08 at most with a finer k-mesh (15 holes, in PBEsol); by 0.03 eV on average and 0.13 at most with a cutoff of 600 eV and exact projectors (9 holes, in r²SCAN). Between our thin slabs of one compound, the distance of the substrate's own lines from each other varies by up to about 0.4 eV (0.7 in SrTiO₃). No shift of a surface species from a free molecule was checked against measurements, and such a one also has the error of the face's vacuum level. The lines are for this coverage, and include the field of the species in the other cells. In three PBEsol tests outside metals, a quarter of the coverage moved a line by 0.14 to 0.37 eV, or 14 to 27% of the species' change to the vacuum level. A line also depends on its structure: bonds 0.02 Å shorter moved one molecule's Hf 4f by 0.22 eV.", "substrate": {"about": "Its own lines are of a hole on one atom near the clean slab's middle, which is only 5 Å under its outermost atoms, moved by their initial-state shifts to the mean of that element's atoms there.", "binding_energy_eV": {"Si 2p3/2": {"r²SCAN": 108.81, "HSE06": 108.85, "PBEsol": 108.57}, "O 1s": {"r²SCAN": 538.17, "HSE06": 538.16, "PBEsol": 538.18}}, "standard_deviation_of_those_atoms'_levels_in_r²SCAN_eV": {"Si": 0.18, "O": 0.16}, "electronic_permittivity_in_the_slab's_middle_in_r²SCAN": 2.3, "change_of_the_vacuum_level_from_the_clean_face's_in_r²SCAN_eV": -0.44}, "lines": [{"line": "Si 2p3/2", "atom": "Si1", "which_is": "Si in C6H16NSi, bonded to 2 H and N, and to O of the surface", "atoms_like_it_with_itself": 1, "bond_lengths_ang": {"H": [1.48, 1.5], "N": [1.69], "surface O": [1.64]}, "height_over_the_clean_face's_outermost_heavy_atom_ang": -0.2, "binding_energy_eV": {"r²SCAN": 106.85, "HSE06": 106.89, "PBEsol": 106.73}, "shifts": [{"from": "the substrate's own line", "eV": {"r²SCAN": -1.96, "HSE06": -1.96, "PBEsol": -1.84}, "initial-state_part_in_r²SCAN_eV": -1.61, "final-state_part_in_r²SCAN_eV": -0.35}, {"from": "free SiH3(NiPr2)'s Si bonded to 3 H and N", "eV": {"r²SCAN": 0.44, "HSE06": 0.45, "PBEsol": 0.35}, "initial-state_part_in_r²SCAN_eV": 1.21, "final-state_part_in_r²SCAN_eV": -0.77}], "in_r²SCAN": {"bader_charge_without_and_with_the_hole_e": [2.91, 2.53], "species'_gain_of_bader_electrons_with_the_hole": 0.22, "correction_for_the_hole's_images_already_included_eV": 2.38}}, {"line": "N 1s", "atom": "N2", "which_is": "N in C6H16NSi, bonded to 2 C and Si", "atoms_like_it_with_itself": 1, "bond_lengths_ang": {"C": [1.47, 1.47], "Si": [1.69]}, "height_over_the_clean_face's_outermost_heavy_atom_ang": 1.4, "binding_energy_eV": {"r²SCAN": 403.53, "HSE06": 403.58, "PBEsol": 403.68}, "shifts": [{"from": "free SiH3(NiPr2)'s N bonded to 2 C and Si", "eV": {"r²SCAN": -0.1, "HSE06": -0.09, "PBEsol": -0.13}, "initial-state_part_in_r²SCAN_eV": 0.56, "final-state_part_in_r²SCAN_eV": -0.66}], "in_r²SCAN": {"bader_charge_without_and_with_the_hole_e": [-1.56, -1.35], "species'_gain_of_bader_electrons_with_the_hole": 0.09, "correction_for_the_hole's_images_already_included_eV": 2.5}}, {"line": "C 1s", "atom": "C3", "which_is": "C in C6H16NSi, bonded to H, N and 2 C", "atoms_like_it_with_itself": 2, "bond_lengths_ang": {"H": [1.09], "N": [1.47], "C": [1.53, 1.53]}, "height_over_the_clean_face's_outermost_heavy_atom_ang": 2.1, "binding_energy_eV": {"r²SCAN": 291.2, "HSE06": 291.25, "PBEsol": 291.24}, "shifts": [{"from": "free SiH3(NiPr2)'s C bonded to H, N and 2 C", "eV": {"r²SCAN": -0.16, "HSE06": -0.15, "PBEsol": -0.19}, "initial-state_part_in_r²SCAN_eV": 0.42, "final-state_part_in_r²SCAN_eV": -0.58}], "in_r²SCAN": {"bader_charge_without_and_with_the_hole_e": [0.41, -0.72], "species'_gain_of_bader_electrons_with_the_hole": 0.07, "range_of_the_like_atoms'_initial-state_shifts_from_this_one_eV": [0.0, 0.13], "correction_for_the_hole's_images_already_included_eV": 2.53}}, {"line": "C 1s", "atom": "C4", "which_is": "C in C6H16NSi, bonded to 3 H and C", "atoms_like_it_with_itself": 4, "bond_lengths_ang": {"H": [1.09, 1.09, 1.09], "C": [1.53]}, "height_over_the_clean_face's_outermost_heavy_atom_ang": 1.4, "binding_energy_eV": {"r²SCAN": 290.06, "HSE06": 290.07, "PBEsol": 290.05}, "shifts": [{"from": "free SiH3(NiPr2)'s C bonded to 3 H and C", "eV": {"r²SCAN": -0.24, "HSE06": -0.24, "PBEsol": -0.29}, "initial-state_part_in_r²SCAN_eV": 0.43, "final-state_part_in_r²SCAN_eV": -0.67}], "in_r²SCAN": {"bader_charge_without_and_with_the_hole_e": [-0.04, -1.11], "species'_gain_of_bader_electrons_with_the_hole": 0.06, "range_of_the_like_atoms'_initial-state_shifts_from_this_one_eV": [-0.2, 0.04], "correction_for_the_hole's_images_already_included_eV": 2.49}}, {"line": "O 1s", "atom": "O5", "which_is": "surface O bonded to Si, and to Si of the species", "atoms_like_it_with_itself": 1, "bond_lengths_ang": {"Si": [1.61], "species Si": [1.64]}, "height_over_the_clean_face's_outermost_heavy_atom_ang": -0.9, "binding_energy_eV": {"r²SCAN": 537.51, "HSE06": 537.46, "PBEsol": 537.51}, "shifts": [{"from": "the substrate's own line", "eV": {"r²SCAN": -0.66, "HSE06": -0.7, "PBEsol": -0.67}, "initial-state_part_in_r²SCAN_eV": -0.41, "final-state_part_in_r²SCAN_eV": -0.25}], "in_r²SCAN": {"bader_charge_without_and_with_the_hole_e": [-1.63, -0.92], "correction_for_the_hole's_images_already_included_eV": 2.31}}, {"line": "Si 2p3/2", "atom": "Si6", "which_is": "surface Si bonded to H and 3 O", "atoms_like_it_with_itself": 1, "bond_lengths_ang": {"H": [1.47], "O": [1.62, 1.62, 1.64]}, "height_over_the_clean_face's_outermost_heavy_atom_ang": -1.4, "binding_energy_eV": {"r²SCAN": 108.45, "HSE06": 108.5, "PBEsol": 108.25}, "shifts": [{"from": "the substrate's own line", "eV": {"r²SCAN": -0.36, "HSE06": -0.35, "PBEsol": -0.32}, "initial-state_part_in_r²SCAN_eV": -0.38, "final-state_part_in_r²SCAN_eV": 0.02}], "in_r²SCAN": {"bader_charge_without_and_with_the_hole_e": [3.1, 3.1], "correction_for_the_hole's_images_already_included_eV": 2.23}}], "agreement_of_the_functionals": {"shifts_whose_sign_they_agree_on": 6, "shifts_whose_sign_they_disagree_on": 0, "other_shifts_within_0.1_eV_of_zero_in_one_or_more": 1, "their_mean_span": "0.06 eV, or 11% of the shifts' mean size"}, "clean_face's_top_atoms'_binding_energies_in_r²SCAN_eV": ["O bonded to H and Si, 0.3 Å deep: 538.64", "Si bonded to 4 O, 1.1 Å deep: 109.34", "O bonded to 2 Si, 1.6 Å deep: 537.91"], "structure": {"about": "In Å, with z along the outward normal. The atoms with lines are numbered, and the rest of the species and the slab's nearest atoms follow.", "cell_ang": [[12.048, 0.0, 0.0], [-0.184, 12.041, 0.0], [0.0, 0.0, 24.0]], "atoms": ["Si1 0.00 0.00 0.00", "N2 0.31 0.10 1.66", "C3 1.61 -0.08 2.31", "C4 2.69 0.78 1.68", "O5 -0.38 1.45 -0.66", "Si6 2.62 3.43 -1.21", "H 1.16 -0.59 -0.72", "H -1.22 -0.83 -0.23", "C -0.61 1.97 3.02", "C -0.82 0.55 2.49", "C -1.13 -0.43 3.62", "C 2.02 -1.55 2.34", "H 0.25 2.03 3.69", "H -0.44 2.66 2.19", "H -1.49 2.31 3.57", "H -1.69 0.58 1.83", "H -0.31 -0.50 4.33", "H -1.32 -1.43 3.21", "H -2.02 -0.11 4.17", "H 1.49 0.25 3.35", "H 2.13 -1.93 1.32", "H 1.26 -2.16 2.83", "H 2.97 -1.69 2.85", "H 2.40 1.84 1.70", "H 3.64 0.68 2.21", "H 2.86 0.49 0.64", "H 3.36 3.56 0.05", "Si -1.60 2.33 -1.21", "O 3.20 4.49 -2.28", "O 1.09 3.90 -0.97", "O 2.83 1.90 -1.77", "H -0.68 -2.48 -0.24", "O 2.26 -3.59 -0.64", "O -3.00 1.63 -0.72", "O -1.41 3.87 -0.65", "O -1.61 2.22 -2.88", "O -0.33 -3.34 0.00", "O 4.49 -1.84 -0.39", "O -1.07 -1.67 -3.11", "Si 2.89 4.94 -3.80", "Si 3.85 1.16 -2.82", "Si 3.85 -3.31 -0.83", "O 0.50 0.75 -3.54", "Si -0.18 4.90 -1.10", "O -3.27 -0.15 -2.65", "O 4.82 2.30 -3.38", "O 0.48 3.38 -3.74", "O 1.48 -1.61 -3.86", "Si -0.38 2.03 -3.94", "O 4.72 -0.04 -2.19"]}, "run_times": ["the ground state of a slab in VASP, in PBEsol and then r²SCAN and then HSE06, with its answer to a field (120 atoms): 773 s on 16 vCPUs (AMD EPYC).", "a core hole of a slab in VASP, in PBEsol and then r²SCAN and then HSE06, 6 runs (120 atoms): 425 to 646 s each on 16 vCPUs (AMD EPYC, Intel Xeon)."]}